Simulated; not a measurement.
{"film": "Al3Sc", "face": "Al₃Sc(111)", "precursor": "ScBr3", "co_reactants": ["Al(N(CH3)2)3", "H2"], "about": "A calculated cycle of thermal atomic layer deposition (ALD), in growth on one face of the film itself, so it says nothing of nucleation on another material. Its values are calculated, and use a measurement only where they say so. The precursor and the process may never have been tried, and volatility wasn't calculated. * marks an adsorbed species, (g) a gas and (s) a solid. Formulas show which atoms are joined, and no multiple bonds.", "caveat": "In rev-vdW-DF2's tests of this slab with Cl, CO and an adatom, a finer k-mesh than the energies' moved an energy of adsorption by up to 0.03 eV (2.3%), a wider cell (where the site was the same) by 0.04 eV (2.8%), and more held layers by 0.11 eV (7.6%), where the percentages are of those energies' mean size.", "series": ["Thermal ALD on Al₃Sc(111) with Al(N(CH3)2)3 and then H2, in which the metal's precursor changes", "Thermal ALD on Al₃Sc(111) from ScBr3, in which the co-reactant changes", "Thermal ALD from ScBr3 and Al(N(CH3)2)3 and then H2, in which the film or its face changes"], "conditions": "ScBr3 at 10 Pa for 2 s, then Al(N(CH3)2)3 at 100 Pa for 10 s, then H2 at 100 Pa for 10 s, each followed by 5 s in vacuum. Single ScBr3 units are in equilibrium with larger molecules, which are taken to land as such units with no barrier. Single Al(N(CH3)2)3 units are in equilibrium with larger molecules, which are taken to land as such units with no barrier.", "method": {"slab": "The slab was cut from the crystal at rev-vdW-DF2's lattice (a = 4.094 Å), and is 7.3 Å thick, with its lowest 50% of atoms held and Al and Sc outermost. In rev-vdW-DF2 it had the lowest surface energy of 9 endings of 5 low-index faces that aren't polar, each in its smallest cell, at chemical potentials midway between those of the film's equilibria with its two neighbouring solids.", "dft": "Plane-wave PAW DFT in our DFT code. Each adsorbed fragment and each step was calculated alone on a slab about 11 to 14 Å wide. Learned potentials proposed poses and paths, and rev-vdW-DF2 gave the structures and the adsorbates' harmonic vibrations. r²SCAN+rVV10, optB88-vdW and RPBE are single points on those. optB88-vdW is close kin to rev-vdW-DF2, so their agreement shows little. RPBE has no dispersion, and can leave a molecule unbound on those structures, which acts as a false barrier to its landing, so its kinetics means little for bulky precursors.", "network": "The steps were listed by rule: the loss of each ligand, the scissions of small fragments, chosen transfers of H and of ligands, and the ways to volatile products. A step outside that list may be faster. A metal complex or silane that any of our cycles doses is taken only in the pose in which it lands, even where a step makes it on the face. Some have a form that is lower by 0.2 to about 2 eV, so such a step can be far too slow. A larger ligand breaks down only by the one or two routes that a rough search with the learned potential PET-MAD found easiest, and takes H in one order. That choice matters: for one Ru precursor, adding other cycles' carbon fragments cut the growth 7 to 600 times, and the precursor's own deposition thousands of times. The co-reactant by itself runs on all this cycle's steps, which depend on the precursor's ligands, so its own deposit, and whether growth counts as self-limited, can differ greatly between cycles on one face.", "rates": "Harmonic transition-state theory, on the adsorbates' own modes less a saddle's lowest, with those under 50 cm⁻¹ raised to that, and ideal gases with their full entropy. There's no tunnelling, and equivalent paths count once. Diffusion and a molecule's landing in its adsorbed state are assumed to have no barrier. An atom joins or leaves a solid, with no barrier, as a bare adatom. On a flat face a lone one usually lies well above the solid, so the last ligand may leave more easily at a real step or island. A metal atom can also do so with one of the face's O, as at a kink, and in a further run with one halogen. Either can give etching, which may or may not be real. Where DFT's layers of a compound film's own elements, or of Al or Zn, gather into islands, atoms also pass straight between those and the solids, which can speed etching as well as growth, though a step's values are a lone adatom's. Other atoms first have to leave theirs.", "simulation": "Our own mean-field rate equations, with 15 sites a nm² and nothing fitted to measurements, ran from the clean face for up to 100 cycles. Residues can go on building up for thousands, so even a growth that isn't marked as still changing may later fall, or stop. By-products never return, one with a metal, Si or B but no C or H leaves no faster than its vapour pressure in that functional allows (where it isn't also a reactant, and the calculated solids and 100 Pa of O2 can make it up; RPBE's is often many powers of ten above the others', and can give false etching), and the face keeps its structure. In a cycle, residues stay on top and block the face, and a solid that their chemical potentials favour is only noted. The precursor was also run by itself, on the steps that all its cycles on this face share, and once more with its metal's carbides, nitrides, oxides and phosphides free to grow and one atomic layer of the film within reach. Any carbon of its own can also become graphite, with no barrier, in a third such run, and in no other. In those three its own O, and its N except on a nitride, are crowded as its other fragments are. No other solid has a surface of its own, so the model can miss the growth of an oxide that ends a real window. The cycles ended sooner only where they repeated exactly, or were very slow to integrate. Any others are marked as still changing if their deposit varied by over 5% plus 0.005 atoms a nm² in the last 30, unless they swing. A swing's mean can depend on the time steps. The metal and each calculated compound of the film's two elements can grow, with no barrier to nucleation or to mixing, though a bare metal atom reaches a compound only through its pure solid, and one atomic layer of the earlier film can react in each cycle, or in the whole of a reactant's run by itself. Many windows rest on that depth. Bare foreign adatoms that are under 1e-20 a site name no solid, unless the face also holds islands of them, or bare carbon chains.", "crowding": "A fragment's binding weakens as in DFT's layers of it, or of one with the same two or more atoms other than H, and steeply beyond the densest, which a small cell can make too sharp for a large ligand. Any other, and NH3, is raised by the layer's spreading pressure times its van der Waals footprint, and if it's volatile by at most its binding. Any attraction in DFT's layers is left out, unless single atoms gather into islands. A gas with a calculated vapour pressure counts as volatile above 1e-4 Pa, a sharp switch that can itself start or stop the growth. Only this cycle's own layers lend their curves, so another cycle on this face may crowd the same fragment differently. A molecule that may lie on top of the layer takes almost no room, so one that evaporates slowly can pile up past a layer. A metal complex's saddle is raised as its reactants are, and any other by the mean of its two sides. There are no hydrogen bonds between unlike species, so NH3 and H2O are hindered too much. In 5678 of our rev-vdW-DF2 calculations of a fragment or a saddle in a layer of another, made after this rule was chosen, the mean rise was 0.52 eV, and 0.80 eV by this rule, whose mean error was 0.50 eV (77% of the rises' mean size). 40% of those layers were of O, CO, Cl or F, and 75% on pure metals. A full layer can jam, since a step's products need their whole size in it, which can give a false lack of growth. Growth can be very sensitive to those sizes: making one residue 7% smaller cut one cycle's a hundredfold, and giving fragments that differ only in H their own sizes, in place of one, moved some onsets by over 200 K, in several functionals alike. The model also assumes that H crowds only H, that bare metal atoms crowd only each other, that a co-reactant's own O, N, halogen, Si, B, Al or Zn species crowd only each other (but for O beside a halide or oxide precursor), and that all the rest crowd each other. In DFT's layers those groups do crowd each other. The assumption stands in for a real layer's defects and for reactions on top of it, so the groups' amounts can add up to more than a real face holds. One further run has a single group. Where a layer was calculated in two cells, and its lone fragment binds more strongly in the wider one than in the narrower, that gain is left out, as is any smaller repulsion."}, "checks_against_measurements": ["This model missed our pass mark against published processes (70% of each outcome right, and temperatures within 50 K, better than guessing their median and 75% in order). So did an earlier version, whose cases guided its changes. It ran at its own doses, on flat faces, and is fitted to no case, but wasn't built blind to any. Growth counted, self-limited or not, at any temperature that the paper tried, unless one foreign solid stayed favoured. The figures are rev-vdW-DF2's. Its new cases are too few for a pass. Of 6 processes that grew the metal, it grew it in 3, but all of those are just old cases with one more dose. In 6 that grew an oxide or a nitride, it grew no metal, but nothing else either. For 7 precursors, its temperatures of decomposition were a mean 219 K from the published ones (42% of the absolute temperature; +162 K with its sign), or 120 K (23%; +40 K) if their carbon can become graphite, against 85 K for guessing their median. Many of the published ones are only upper bounds, and one is disputed. On the old cases, which are no test of the changes, it grew the metal in 19 of the 24 that did (RPBE in 4, and rev-vdW-DF2 in 2 if every adsorbate crowds every other), and wrongly in 3 of the 11 that didn't. It was off by 78 K (16%; +58 K) in 18 lowest reported temperatures of growth, against 47 K for guessing, and by 267 K (50%; +255 K) in 8 of decomposition, or 126 K (24%; +37 K) with graphite, against 86 K. Temperatures outside 50 to 650 °C count as those ends, and without graphite 9 of the 15 precursors didn't decompose below 650 °C. Most of the processes that grew the metal burn the ligands of Ru, Rh or Ir, and none confirms the model's growth from a chloride, or of a silicide or an aluminide.", "Against the tabulated enthalpies of 26 whole reactions of 12 precursors (halides, carbonyls and RuO₄), for each molecule of precursor, the mean absolute error was 1.57 eV (47% of the mean size) in rev-vdW-DF2, 1.59 (47%) in r²SCAN+rVV10, 1.94 (57%) in optB88-vdW and 1.76 (52%) in RPBE. Every one was too far uphill in every method, so the methods' spread doesn't show this error. VASP repeated three of them in all but RPBE, and was a further 0.05 to 0.36 eV uphill (2% to 13% of the error). In rev-vdW-DF2, 93 differences between them of over 0.3 eV (5.1 on average) were 15% off, and 95% had the right sign. So rev-vdW-DF2 missed our pass mark (0.5 eV and 15%). For 3 that burn two precursors' ligands, the mean absolute error was 5.53 eV (8.9% of the mean size) in rev-vdW-DF2, 4.46 (7.1%) in r²SCAN+rVV10, 5.67 (9.1%) in optB88-vdW and 4.88 (7.8%) in RPBE. So rev-vdW-DF2 missed our pass mark (the same).", "Against 15 barriers of small molecules on Ru, Rh, Ir and NiAl, derived from measurements (three are those of functionals that match molecular beams, one of them RPBE), the mean absolute error was 0.41 eV (46% of the mean size) in rev-vdW-DF2, 0.50 (55%) in r²SCAN+rVV10, 0.35 (39%) in optB88-vdW and 0.16 (18%) in RPBE. On average rev-vdW-DF2 put the 7 from the gas 0.56 eV (77%) too low, the 5 splittings on the surface 0.29 eV (31%) too low and the 3 recombinations 0.28 eV (22%) too high. In rev-vdW-DF2, 29 differences between them of over 0.2 eV (0.87 on average) were 58% off, and 86% had the right sign. So rev-vdW-DF2 missed our pass mark (0.2 eV and 25%, with differences under 50% off and 85% right in sign). RPBE met it. Trends between faces are barely tested. No measured case had a halogen, a precursor or a large ligand, or was on Mo or a silicide.", "Against 9 binding energies of H, O and small molecules on Ru, Rh and Ir, derived from measurements, the mean absolute error was 0.33 eV (29% of the mean size) in rev-vdW-DF2, 0.49 (43%) in r²SCAN+rVV10, 0.33 (29%) in optB88-vdW and 0.29 (25%) in RPBE. In rev-vdW-DF2, all of them were too strong. RPBE's error is mostly that of NH₃ and two alkanes, which it binds too weakly or not at all. In rev-vdW-DF2, 7 differences between them of over 0.2 eV (0.61 on average) were 25% off, and 100% had the right sign. So rev-vdW-DF2 missed our pass mark (0.2 eV and 25%, with differences under 50% off and 85% right in sign). Trends between faces are barely tested. No measured case had a halogen, a precursor or a large ligand, or was on Mo or a compound."], "this_network": {"fragments": 66, "steps": {"with a saddle": 102, "with no saddle on their lowest proposed path": 5, "with an estimated top": 1, "dropped, since a fragment of theirs falls apart by itself": 1}, "layers": 15}, "how_steps_are_given": "Each functional's list is the reaction energy and the barrier (electronic, in eV), and log10 of the rate constant per second at 200, 300 and 400 °C. All are for the bare face, and count from reactants that lie apart, so crowding changes them. A rate is the constant times each reactant's coverage, and a landing's is for one site at its dose's pressure. The bonds and the prefactor are rev-vdW-DF2's, and the prefactor goes with the electronic barrier at 300 °C. The lists of fastest steps rank only scissions, chosen transfers and desorption, and not additions or most other reverse steps, which may be faster.", "cycle": {"simulation": "rev-vdW-DF2's at 575 °C", "outcome": "growth, off the film's composition, with solid ScN favoured; the deposit rises steeply with a longer dose of Al(N(CH3)2)3, to several layers", "its last cycle's balance for each Sc atom, to two figures, without traces but with side reactions, which an endless supply of gas can make huge": "4.2 Al(N(CH3)2)3(g) + 0.16 [ScBr3]2(g) + 0.68 ScBr3(g) → 0.017 Al3Sc(s) + 0.14 ScAl2(s) + 0.84 ScAl(s) + 3 AlBr(g) + 0.17 C2H4(g) + 8.7 C2H2(g) + 7.1 HCN(g) + 25 H2(g) + 2.7 N2(g) + 0.078 CH3(g) + 0.055 CH4(g)", "route": "One closed route along that cycle's net flows, for one unit of ScAl. Others run beside it, so its net reaction needn't be the balance. On balance this route takes up no H2.", "net": {"reaction": "4 Al(N(CH3)2)3(g) + ScBr3(g) → ScAl(s) + 3 AlBr(g) + 6 C2H2(g) + 12 HCN(g) + 24 H2(g)", "electronic energy, and free energy at 200, 300 and 400 °C with each gas at 1 bar, in eV": {"rev-vdW-DF2": [50.22, 16.9, 11.3, 5.65], "r²SCAN+rVV10": [55.5, 22.17, 16.58, 10.93], "optB88-vdW": [49.43, 16.1, 10.5, 4.86], "RPBE": [44.33, 11.0, 5.4, -0.24]}, "agreement": "The functionals agree on the sign at 300 °C, where they differ by up to 11.18 eV, or 102% of its mean size.", "by_other_methods": {"about": "Enthalpy at 298 K, partly from measurement. The gases and the solid's free atoms are in each method, in Gaussians, with rev-vdW-DF2's vibrations. The atoms condense by their elements' measured enthalpies of sublimation (CRC Handbook, 2000), and a compound forms from its elements in rev-vdW-DF2. It has no spin–orbit coupling, whose lowering of a heavy atom would put deposition further downhill. No rate or simulation uses it. Against the tabulated enthalpies of 12 reductions of gaseous halides and oxides by H₂, the mean absolute error was 0.46 eV (20% of the mean size) in ωB97M-V, 0.55 (23%) in ωB97M(2) and 0.35 (15%) in CCSD(T). So ωB97M-V missed our pass mark (0.5 eV and 15%). On the 26 reactions by which the slabs' methods were checked, the mean absolute error was 0.72 eV (21% of the mean size) in ωB97M-V, 0.85 (25%) in ωB97M(2) and 0.32 (9.4%) in CCSD(T). On the 3 that burn ligands, the mean absolute error was 1.68 eV (2.7% of the mean size) in ωB97M-V, 1.68 (2.7%) in ωB97M(2) and 0.32 (2.1%) in CCSD(T) (on the 1 that gave a value). No scored case had Rh or Ir.", "enthalpy_at_25_°C_eV": {"CCSD(T)": 41.82, "ωB97M-V": 43.86, "ωB97M(2)": 42.68}}}, "doses": [{"dose": "ScBr3", "sum": "4 ScAl2(s) + ScBr3(g) → 5 ScAl(s) + 3 AlBr(g)", "steps": [{"step": "ScBr3(g) → ScBr3*", "rev-vdW-DF2": [-3.21, 0.0, 0.2, 1.9, 3.0], "r²SCAN+rVV10": [-3.36, 0.0, -0.5, 1.3, 2.5], "optB88-vdW": [-3.29, 0.0, -0.1, 1.6, 2.8], "RPBE": [-1.97, 0.0, 2.6, 3.5, 3.6]}, {"step": "ScBr3* → ScBr2* + Br*", "rev-vdW-DF2": [0.66, 4.1, 5.6, 6.6], "r²SCAN+rVV10": [0.68, 0.87, 3.3, 4.9, 6.0], "optB88-vdW": [0.7, 0.81, 3.9, 5.4, 6.5], "RPBE": [0.65, 0.76, 4.5, 5.9, 6.9], "bonds_at_the_saddle": "Sc–Br 4.55 Å", "log10_prefactor": 12.5}, {"step": "ScBr2* → ScBr* + Br*", "rev-vdW-DF2": [0.84, 0.92, 2.7, 4.4, 5.6], "r²SCAN+rVV10": [0.9, 1.03, 1.6, 3.5, 4.8], "optB88-vdW": [0.88, 0.93, 2.6, 4.3, 5.5], "RPBE": [0.88, 0.94, 2.5, 4.3, 5.5], "bonds_at_the_saddle": "Sc–Br 4.42 Å", "log10_prefactor": 12.5}, {"step": "ScAl2(s) → ScAl(s) + Al*", "times": "4", "reaction_energy_eV": {"rev-vdW-DF2": 0.59, "r²SCAN+rVV10": 0.7, "optB88-vdW": 0.53, "RPBE": 0.67}}, {"step": "ScBr* → Sc* + Br*", "rev-vdW-DF2": [0.92, 1.0, 1.8, 3.7, 5.0], "r²SCAN+rVV10": [1.03, 1.15, 0.2, 2.4, 3.9], "optB88-vdW": [0.96, 1.01, 1.7, 3.5, 4.9], "RPBE": [1.0, 1.06, 1.2, 3.2, 4.5], "bonds_at_the_saddle": "Sc–Br 4.33 Å", "log10_prefactor": 12.5}, {"step": "Al* + Br* → AlBr*", "times": "3", "rev-vdW-DF2": [0.16, 0.29, 9.4, 9.9, 10.3], "r²SCAN+rVV10": [0.09, 0.41, 8.2, 8.9, 9.5], "optB88-vdW": [0.16, 0.27, 9.7, 10.1, 10.5], "RPBE": [-0.17, 0.25, 9.8, 10.3, 10.6], "bonds_at_the_saddle": "Al–Br 3.08 Å", "log10_prefactor": 12.5}, {"step": "AlBr* → AlBr(g)", "times": "3", "rev-vdW-DF2": [2.04, 2.04, -5.0, -1.3, 1.2], "r²SCAN+rVV10": [2.55, 2.55, -10.4, -5.9, -2.7], "optB88-vdW": [1.99, 1.99, -4.4, -0.9, 1.6], "RPBE": [1.82, 1.82, -2.6, 0.6, 2.8], "log10_prefactor": 16.6}, {"step": "Sc* → Sc(s)", "reaction_energy_eV": {"rev-vdW-DF2": -0.43, "r²SCAN+rVV10": -0.4, "optB88-vdW": -0.45, "RPBE": -0.41}}, {"step": "Sc(s) + Al* → ScAl(s)", "reaction_energy_eV": {"rev-vdW-DF2": -1.0, "r²SCAN+rVV10": -1.02, "optB88-vdW": -0.94, "RPBE": -0.97}}]}, {"dose": "Al(N(CH3)2)3", "sum": "4 ScAl(s) + 4 Al(N(CH3)2)3(g) → 4 ScAl2(s) + 12 HCN(g) + 30 H2(g) + 6 C2*", "steps": [{"step": "Al(N(CH3)2)3(g) → Al(N(CH3)2)3*", "times": "4", "rev-vdW-DF2": [-2.03, 0.0, 1.7, 3.3, 4.4], "r²SCAN+rVV10": [-2.13, 0.0, 0.6, 2.4, 3.6], "optB88-vdW": [-2.14, 0.0, 1.0, 2.7, 3.9], "RPBE": [-0.32, 0.0, 2.0, 1.5, 1.3]}, {"step": "Al(N(CH3)2)3* → Al(N(CH3)2)2* + N(CH3)2*", "times": "4", "rev-vdW-DF2": [0.03, 0.49, 7.8, 8.6, 9.3], "r²SCAN+rVV10": [0.04, 0.51, 7.6, 8.5, 9.1], "optB88-vdW": [0.08, 0.54, 7.2, 8.2, 8.9], "RPBE": [-0.18, 0.57, 7.0, 8.0, 8.7], "bonds_at_the_saddle": "Al–N 2.68 Å", "log10_prefactor": 13.0}, {"step": "Al(N(CH3)2)2* → Al(N(CH3)2)* + N(CH3)2*", "times": "4", "rev-vdW-DF2": [0.39, 0.73, 6.3, 7.6, 8.5], "r²SCAN+rVV10": [0.32, 0.77, 5.9, 7.3, 8.2], "optB88-vdW": [0.43, 0.74, 6.2, 7.5, 8.5], "RPBE": [0.24, 0.59, 7.8, 8.8, 9.6], "bonds_at_the_saddle": "Al–N 3.09 Å", "log10_prefactor": 14.0}, {"step": "Al(N(CH3)2)* → Al* + N(CH3)2*", "times": "4", "rev-vdW-DF2": [0.0, 0.49, 7.4, 8.3, 8.9], "r²SCAN+rVV10": [0.07, 0.71, 5.1, 6.4, 7.3], "optB88-vdW": [-0.01, 0.46, 7.7, 8.5, 9.1], "RPBE": [0.49, 0.86, 3.5, 5.0, 6.1], "bonds_at_the_saddle": "Al–N 2.82 Å", "log10_prefactor": 12.6}, {"step": "N(CH3)2* → CH3NCH2* + H*", "times": "12", "rev-vdW-DF2": [-0.46, 0.77, 6.2, 7.4, 8.2], "r²SCAN+rVV10": [-0.55, 0.83, 5.5, 6.8, 7.7], "optB88-vdW": [-0.45, 0.81, 5.7, 7.0, 7.8], "RPBE": [-0.24, 0.92, 4.6, 6.0, 7.0], "bonds_at_the_saddle": "C–H 1.75 Å", "log10_prefactor": 14.1}, {"step": "CH3NCH2* → CH3NCH* + H*", "times": "12", "rev-vdW-DF2": [0.09, 0.61, 7.7, 8.7, 9.3], "r²SCAN+rVV10": [0.1, 0.67, 7.1, 8.2, 8.9], "optB88-vdW": [0.07, 0.63, 7.5, 8.5, 9.2], "RPBE": [0.13, 0.65, 7.3, 8.3, 9.0], "bonds_at_the_saddle": "C–H 1.62 Å", "log10_prefactor": 14.1}, {"step": "CH3NCH* → CH3N* + CH*", "times": "12", "rev-vdW-DF2": [-0.6, 0.8, 5.4, 6.7, 7.7], "r²SCAN+rVV10": [0.77, 5.6, 6.9, 7.9], "optB88-vdW": [-0.72, 0.73, 6.0, 7.3, 8.2], "RPBE": [-0.42, 0.94, 3.8, 5.5, 6.6], "bonds_at_the_saddle": "C–N 2.02 Å", "log10_prefactor": 13.7}, {"step": "CH3N* → CH2N* + H*", "times": "12", "rev-vdW-DF2": [0.66, 0.95, 4.4, 5.9, 7.0], "r²SCAN+rVV10": [0.74, 1.02, 3.7, 5.3, 6.4], "optB88-vdW": [0.65, 0.98, 4.1, 5.6, 6.7], "RPBE": [0.72, 1.02, 3.6, 5.3, 6.4], "bonds_at_the_saddle": "C–H 1.79 Å", "log10_prefactor": 14.2}, {"step": "CH2N* → HCN* + H*", "times": "12", "rev-vdW-DF2": [0.25, 1.0, 3.6, 5.1, 6.3], "r²SCAN+rVV10": [0.11, 1.0, 3.5, 5.1, 6.2], "optB88-vdW": [0.2, 1.02, 3.3, 4.9, 6.1], "RPBE": [0.44, 1.08, 2.7, 4.5, 5.7], "bonds_at_the_saddle": "C–H 1.59 Å", "log10_prefactor": 13.9}, {"step": "HCN* → HCN(g)", "times": "12", "rev-vdW-DF2": [1.74, 1.74, -1.3, 1.8, 4.1], "r²SCAN+rVV10": [1.94, 1.94, -3.4, 0.1, 2.6], "optB88-vdW": [1.8, 1.8, -2.0, 1.3, 3.6], "RPBE": [0.9, 0.9, 7.7, 9.3, 10.4], "log10_prefactor": 17.1}, {"step": "CH* → C* + H*", "times": "6", "rev-vdW-DF2": [-0.41, 1.44, -0.8, 1.7, 3.4], "r²SCAN+rVV10": [-0.31, 1.56, -2.1, 0.6, 2.5], "optB88-vdW": [-0.4, 1.45, -0.9, 1.6, 3.3], "RPBE": [-0.2, 1.54, -1.9, 0.7, 2.6], "bonds_at_the_saddle": "C–H 1.66 Å", "log10_prefactor": 14.3}, {"step": "CH* + C* → CHC*", "times": "6", "rev-vdW-DF2": [0.34, 1.47, -2.5, 0.3, 2.2], "r²SCAN+rVV10": [0.32, 1.61, -4.0, -1.0, 1.1], "optB88-vdW": [0.41, 1.47, -2.5, 0.2, 2.2], "RPBE": [0.14, 1.37, -1.4, 1.1, 2.9], "bonds_at_the_saddle": "C–C 2.40 Å", "log10_prefactor": 13.2}, {"step": "CHC* → C2* + H*", "times": "6", "rev-vdW-DF2": [-0.21, 0.88, 5.0, 6.4, 7.5], "r²SCAN+rVV10": [-0.19, 1.01, 3.7, 5.4, 6.5], "optB88-vdW": [-0.26, 0.89, 4.9, 6.4, 7.4], "RPBE": [-0.07, 0.99, 3.9, 5.5, 6.7], "bonds_at_the_saddle": "C–H 1.58 Å", "log10_prefactor": 14.2}, {"step": "2 H* → H2*", "times": "30", "note": "Its top is the highest of several saddles.", "rev-vdW-DF2": [0.59, 1.05, 2.3, 4.3, 5.6], "r²SCAN+rVV10": [0.71, 1.14, 1.3, 3.5, 4.9], "optB88-vdW": [0.6, 1.1, 1.8, 3.8, 5.2], "RPBE": [0.52, 1.03, 2.5, 4.4, 5.8], "bonds_at_the_saddle": "H–H 1.01 Å", "log10_prefactor": 13.5}, {"step": "H2* → H2(g)", "times": "30", "rev-vdW-DF2": [0.28, 0.28, 11.8, 12.1, 12.3], "r²SCAN+rVV10": [0.3, 0.3, 11.5, 11.9, 12.2], "optB88-vdW": [0.27, 0.27, 11.9, 12.2, 12.4], "RPBE": [0.09, 0.09, 13.0, 13.1, 13.1], "log10_prefactor": 14.6}, {"step": "ScAl(s) + Al* → ScAl2(s)", "times": "4", "reaction_energy_eV": {"rev-vdW-DF2": -0.59, "r²SCAN+rVV10": -0.7, "optB88-vdW": -0.53, "RPBE": -0.67}}]}, {"dose": "H2", "sum": "6 H2(g) + 6 C2* → 6 C2H2(g)", "steps": [{"step": "H2(g) → H2*", "times": "6", "rev-vdW-DF2": [-0.28, 0.0, 5.8, 5.7, 5.7], "r²SCAN+rVV10": [-0.3, 0.0, 5.8, 5.7, 5.7], "optB88-vdW": [-0.27, 0.0, 5.8, 5.7, 5.7], "RPBE": [-0.09, 0.0, 4.9, 5.0, 5.1]}, {"step": "H2* → 2 H*", "times": "6", "note": "Its top is the highest of several saddles.", "rev-vdW-DF2": [-0.59, 0.46, 8.2, 8.9, 9.3], "r²SCAN+rVV10": [-0.71, 0.43, 8.6, 9.2, 9.6], "optB88-vdW": [-0.6, 0.5, 7.8, 8.5, 9.1], "RPBE": [-0.52, 0.52, 7.7, 8.4, 8.9], "bonds_at_the_saddle": "H–H 1.01 Å", "log10_prefactor": 12.9}, {"step": "C2* + H* → CHC*", "times": "6", "rev-vdW-DF2": [0.21, 1.09, 1.6, 3.6, 5.0], "r²SCAN+rVV10": [0.19, 1.19, 0.6, 2.8, 4.3], "optB88-vdW": [0.26, 1.14, 1.1, 3.2, 4.7], "RPBE": [0.07, 1.06, 1.9, 3.9, 5.3], "bonds_at_the_saddle": "C–H 1.58 Å", "log10_prefactor": 13.2}, {"step": "CHC* + H* → C2H2*", "times": "6", "rev-vdW-DF2": [-0.38, 1.07, 2.3, 4.2, 5.6], "r²SCAN+rVV10": [-0.25, 1.27, 0.1, 2.5, 4.1], "optB88-vdW": [-0.35, 1.12, 1.7, 3.8, 5.2], "RPBE": [-0.59, 0.94, 3.7, 5.4, 6.6], "bonds_at_the_saddle": "C–H 1.57 Å", "log10_prefactor": 13.6}, {"step": "C2H2* → C2H2(g)", "times": "6", "rev-vdW-DF2": [2.35, 2.35, -7.7, -3.4, -0.4], "r²SCAN+rVV10": [2.52, 2.52, -9.5, -4.9, -1.7], "optB88-vdW": [2.35, 2.35, -7.7, -3.5, -0.5], "RPBE": [1.71, 1.71, -0.9, 2.2, 4.3], "log10_prefactor": 17.2}]}]}, "competing_reactions": {"fastest_steps_of_each_reactant_and_ligand": {"ScBr3*": [{"step": "ScBr3* → ScBr2* + Br*", "values": "as above"}, {"step": "Al(N(CH3)2)2* + ScBr3* → Al(N(CH3)2)2Br* + ScBr2*", "rev-vdW-DF2": [0.7, 0.7, 3.5, 4.9, 6.0], "r²SCAN+rVV10": [0.69, 0.69, 3.6, 5.0, 6.0], "optB88-vdW": [0.69, 0.69, 3.6, 5.0, 6.0], "RPBE": [0.95, 0.95, 0.8, 2.7, 4.0], "bonds_at_the_saddle": "Sc–Br 2.87 Å, Al–Br 2.96 Å", "log10_prefactor": 11.1}, {"step": "ScBr3* + Al* → ScBr2* + AlBr*", "rev-vdW-DF2": [0.81, 0.95, 2.4, 4.2, 5.4], "r²SCAN+rVV10": [0.77, 0.95, 2.4, 4.1, 5.4], "optB88-vdW": [0.86, 0.98, 2.1, 3.9, 5.2], "RPBE": [0.48, 0.71, 4.9, 6.3, 7.2], "bonds_at_the_saddle": "Sc–Br 4.57 Å, Br–Al 2.36 Å", "log10_prefactor": 12.5}, {"step": "ScBr3* → ScBr3(g)", "rev-vdW-DF2": [3.21, 3.21, -15.8, -10.0, -6.0], "r²SCAN+rVV10": [3.36, 3.36, -17.4, -11.3, -7.1], "optB88-vdW": [3.29, 3.29, -16.6, -10.7, -6.5], "RPBE": [1.97, 1.97, -2.6, 0.9, 3.3], "log10_prefactor": 18.3}], "Al(N(CH3)2)3*": [{"step": "Al(N(CH3)2)3* → Al(N(CH3)2)2* + N(CH3)2*", "values": "as above"}, {"step": "Al(N(CH3)2)3* + ScBr3* → Al(N(CH3)2)3Br* + ScBr2*", "rev-vdW-DF2": [1.22, -1.0, 1.3, 3.0], "r²SCAN+rVV10": [0.8, 1.31, -1.9, 0.5, 2.3], "optB88-vdW": [0.76, 1.2, -0.7, 1.5, 3.1], "RPBE": [1.09, 1.28, -1.6, 0.5, 2.1], "bonds_at_the_saddle": "Sc–Br 3.53 Å, Al–Br 2.71 Å", "log10_prefactor": 12.1}, {"step": "Al(N(CH3)2)3* → Al(N(CH3)2)3(g)", "rev-vdW-DF2": [2.03, 2.03, -2.4, 1.2, 3.8], "r²SCAN+rVV10": [2.13, 2.13, -3.4, 0.4, 3.0], "optB88-vdW": [2.14, 2.14, -3.5, 0.3, 3.0], "RPBE": [0.32, 0.32, 13.0, 13.1, 13.1], "log10_prefactor": 19.1}], "H2*": [{"step": "H2* → H2(g)", "values": "as above"}, {"step": "H2* → 2 H*", "values": "as above"}, {"step": "H2* + Br* → HBr* + H*", "rev-vdW-DF2": [1.31, 1.4, -1.2, 1.3, 3.0], "r²SCAN+rVV10": [1.3, 1.4, -1.1, 1.3, 3.1], "optB88-vdW": [1.33, 1.42, -1.4, 1.1, 2.9], "RPBE": [1.19, 1.27, 0.2, 2.4, 4.0], "bonds_at_the_saddle": "H–H 1.81 Å, H–Br 1.46 Å", "log10_prefactor": 13.6}], "N(CH3)2*": [{"step": "N(CH3)2* → CH3NCH2* + H*", "values": "as above"}]}, "the_precursor_alone": {"about": "One dose and purge of the precursor on the clean face at 400 °C, in rev-vdW-DF2's simulation.", "gases_given_off_less_taken_up_per_nm2": {"[ScBr3]2(g)": -1.1, "ScBr3(g)": -0.4, "AlBr(g)": 0.038}, "left_on_each_nm2": {"ScBr3*": 2.5, "Al*": 0.26}, "one_of_its_routes": "[ScBr3]2(g) → 2 ScBr3*", "steps": [{"step": "[ScBr3]2(g) → 2 ScBr3*", "rev-vdW-DF2": [-4.5, 0.0, 3.5, 3.5, 3.3], "r²SCAN+rVV10": [-4.66, 0.0, 3.5, 3.5, 3.4], "optB88-vdW": [-4.59, 0.0, 3.5, 3.5, 3.4], "RPBE": [-2.47, 0.0, 3.5, 2.8, 1.2]}]}, "by_thermodynamics": {"about": "Each reactant's most favourable overall reaction by itself or with the film, whatever its rate, among the calculated solids and this network's gases, by rev-vdW-DF2's free energy at 300 °C.", "ScBr3": {"reaction": "[ScBr3]2(g) → 2 ScBr3(s)", "electronic energy, and free energy at 200, 300 and 400 °C with each gas at 1 bar, in eV": {"rev-vdW-DF2": [-2.66, -1.45, -1.22, -0.98], "r²SCAN+rVV10": [-3.05, -1.84, -1.6, -1.37], "optB88-vdW": [-3.05, -1.84, -1.6, -1.37], "RPBE": [-0.47, 0.73, 0.97, 1.2]}, "agreement": "The functionals disagree on the sign at 300 °C, where they differ by up to 2.57 eV, or 191% of its mean size."}, "Al(N(CH3)2)3": {"reaction": "5 Al3Sc(s) + [Al(N(CH3)2)3]2(g) → 4 Al4C3(s) + AlN(s) + 5 ScN(s) + 18 H2(g)", "electronic energy, and free energy at 200, 300 and 400 °C with each gas at 1 bar, in eV": {"rev-vdW-DF2": [-10.71, -23.68, -25.5, -27.38], "r²SCAN+rVV10": [-11.86, -24.83, -26.65, -28.53], "optB88-vdW": [-13.3, -26.26, -28.09, -29.96], "RPBE": [-4.86, -17.83, -19.65, -21.53]}, "agreement": "The functionals agree on the sign at 300 °C, where they differ by up to 8.44 eV, or 34% of its mean size."}, "H2": "none"}, "decomposition_in_the_gas": {"method": "Single points in Gaussian bases in our DFT code, on PBE0-D3(BJ) structures, for the single steps that a search with the learned potential OrbMol-v2 found likeliest. Saddles have transition-state theory's rates, and bonds that break without one a ceiling, from rejoining at every collision. The rates are for 10 Pa of the vapour in 100 Pa of N2, and are forward ones alone, so less is lost where the products rejoin. Surfaces, chains and routes of several steps aren't counted, and can be far faster. Against 5 measured rates of silanes' and aluminium alkyls' eliminations at high pressure, the rates were off by a mean factor of 18.1 in ωB97M-V, 19.8 in PBE0-D3(BJ) and 86.0 in r²SCAN-D4. As free-energy barriers, in ωB97M-V, 8 differences between them of over 0.2 eV (0.68 on average) were 29% off, and 100% had the right sign. So ωB97M-V missed our pass mark (tenfold, with differences under 50% off and 85% right in sign). No transition metal's rate was checked, nor the slowing at low pressure. These rates aren't in the simulation.", "ScBr3": {"fastest_at_400_°C": "ScBr3 → ScBr2 + Br", "doubts": ["Some of these results are doubtful; see the notes after them."], "log10 of the calculated channels' forward rate per second at 200, 300 and 400 °C": {"ωB97M-V": [-34.6, -25.2, -18.7], "PBE0-D3(BJ)": [-36.3, -26.6, -19.9], "r²SCAN-D4": [-37.4, -27.5, -20.7], "ωB97M(2)": [-37.2, -27.4, -20.6], "CCSD(T)": [-40.9, -30.4, -23.1]}, "notes_on_the_results": {"doubts": ["These are the rates of the route through single ScBr3 alone, and neither the vapour's rate nor a ceiling on it: at 300 °C it's mostly oligomers, which may decompose far faster by themselves.", "The splitting of Sc2Br6 isn't counted as decomposition. In ωB97M-V, under 0.1% of the formula units in 10 Pa are single ScBr3 at 100 °C, and 17.3% at 400 °C. The total lacks their reactions with each other, and the oligomers' own channels."]}}, "Al(N(CH3)2)3": {"fastest_at_400_°C": "Al(N(CH3)2)3 → AlH(N(CH3)2)2 + CH3NCH2", "doubts": ["These are the rates of the route through single Al(N(CH3)2)3 alone, and neither the vapour's rate nor a ceiling on it: at 300 °C it's mostly oligomers, which may decompose far faster by themselves.", "Some of these results are doubtful; see the notes after them."], "log10 of the calculated channels' forward rate per second at 200, 300 and 400 °C": {"ωB97M-V": [-10.5, -5.0, -1.2], "PBE0-D3(BJ)": [-9.6, -4.3, -0.5], "r²SCAN-D4": [-8.3, -3.2, 0.4], "ωB97M(2)": [-10.5, -5.0, -1.2], "CCSD(T)": [-10.8, -5.3, -1.4]}, "notes_on_the_results": {"doubts": ["The splitting of Al2(N(CH3)2)6 isn't counted as decomposition. In ωB97M-V, under 0.1% of the formula units in 10 Pa are single Al(N(CH3)2)3 at 100 °C, and 16.8% at 400 °C. The total lacks their reactions with each other, and the oligomers' own channels."]}}, "H2": {"fastest_at_400_°C": "H2 → 2 H", "log10 of a ceiling on the calculated channels' forward rate per second at 200, 300 and 400 °C": {"ωB97M-V": [-39.8, -31.6, -25.8], "PBE0-D3(BJ)": [-38.0, -30.1, -24.5], "r²SCAN-D4": [-39.4, -31.3, -25.6], "ωB97M(2)": [-39.8, -31.6, -25.8], "CCSD(T)": [-40.2, -31.9, -26.1]}}}}, "simulated_growth": {"about": "Simulated every 25 °C. Growth is the metal's atoms a nm² in the last cycle, and counts from 0.15. It's unlimited, as in chemical vapour deposition, if it's over 30 or if a dose of the precursor by itself still deposits over a quarter as much after 200 to 1,900 s of it, on the shared steps, which lack any traps or routes that this cycle's add. That deposit may then still be changing, by tenfold or more. What one reactant deposits otherwise is named at about that share, and etching is a net loss of the metal. Such rates assume an endless supply of gas. Self-limited growth needn't be saturated, since the cycle may clear the residues that stop a reactant by itself. A window is where growth is self-limited, the metal's share of the deposit is within 9 at.% of the film's, the precursor doesn't go on depositing with its residues, and no foreign solid is named. One is named only if it's favoured at the end of every dose (in unlimited growth, of the precursor's), among the elements and the incomplete set of compounds, nearly all binary, that were calculated. The face also has to hold over one atom a nm² of each of its foreign elements, even if only in whole ligands, so a solid may be favoured within a window too. Of several, the one that gains most for each of its atoms is named, though another may be more stable. Wherever growth passed those tests as self-limited, up to five cycles were also run with the precursor's dose 100 times as long, and likewise with that of any co-reactant with Al or Zn. The precursor's part of a deposit is its metal, and that co-reactant's is all the rest. Unless that part was then under 4.5 atoms a nm², or under 7.5 times the usual growth, whole runs followed with the dose 10 and 100 times as long, and one that swings gives its mean. A rise from one length to the next is steep if each usual dose's length adds over 0.15 atoms a nm², and over a quarter of the usual growth. Growth doesn't count as self-limited where that part passes 45 atoms a nm² (80 for the precursor on a metal, with a co-reactant of Si or B, or with one of Al or Zn where the precursor alone deposits under 0.15) with or after a steep rise, even if it then levels off. Where the hundredfold dose gave under 45, but over 13.5 and over 22.5 times the usual growth, a dose 1,000 times as long was run too, which counts only if its own rise is steep. All those runs start from the clean face, which a longer dose can poison sooner, so a rise can be missed. The amounts are given up to 400 °C, and not for the further runs. All four functionals put every checked deposition from a halide, a carbonyl or RuO4 too far uphill, by about half of its enthalpy's mean size, so a lack of growth, or etching, may be false even where they agree.", "doubt": "In rev-vdW-DF2 ScBr3's dose is over 10,000 times its vapour pressure at 50 to 325 °C, so it would probably just condense there. The model doesn't let it, so any growth there may be false. Near or below the simulated amounts of C* and N*, DFT's layers rebuild the face or react, so their saturation is unsure, and a real face may go on reacting.", "rev-vdW-DF2": {"outcomes": {"50 to 125 °C": "no growth of Al3Sc, with solid ScN favoured", "150 to 325 °C": "no growth of Al3Sc, with solid AlN favoured", "350 to 550 °C": "no growth of Al3Sc, with solid ScN favoured", "575 °C": "growth, off the film's composition, with solid ScN favoured; the deposit rises steeply with a longer dose of Al(N(CH3)2)3, to several layers", "625 °C": "the cycles deposit an excess of the co-reactant's metal, off the film's composition, with solid C favoured; a dose converts or removes nearly all of the main solid within reach, so the amounts may depend on that assumed depth; the co-reactant by itself, from the clean face, goes on depositing its own metal", "650 °C": "the cycles deposit an excess of the co-reactant's metal, off the film's composition, with solid ScN favoured; a dose converts or removes nearly all of the main solid within reach, so the amounts may depend on that assumed depth; the co-reactant by itself, from the clean face, goes on depositing its own metal"}, "°C": [100, 150, 200, 250, 300, 350, 400], "Sc in a cycle": [0, 0, 0, 0, 0, 0, 0], "Al in a cycle": [0, 0, 0, 0, 0, 0, -0.011], "Sc from the precursor alone": [0, 0, 0, 0, 0, 0, 0], "still_changing_in_the_last_cycle": "350 °C", "at_400_°C_where_the_cycles_give_no_growth": {"left_on_each_nm2": {"N*": 16, "ScBr3*": 2.4, "C*": 0.19, "Al*": 0.11}, "most_limiting_step": "None was confirmed. Making AlBr* → AlBr(g) ten times faster both ways raises the growth a few cycles later from 0.0042 to 0.017, the most of 5 tried that pile up no residue, but that gain fades. Over the last 20 of 200 more cycles the mean growth is 0.0017 with that haste, and 0.00056 without. No other step was followed so long."}}, "r²SCAN+rVV10": {"°C": [100, 150, 200, 250, 300, 350, 400], "Sc in a cycle": [0, 0, 0, 0, 0, 0, 0.0058], "Al in a cycle": [0, 0, 0, 0, 0, 0, 0.017], "Sc from the precursor alone": [0, 0, 0, 0, 0, 0, 0], "still_changing_in_the_last_cycle": "425 to 450 and 500 °C", "at_400_°C_where_the_cycles_give_no_growth": {"left_on_each_nm2": {"N*": 16, "Al*": 2.8, "ScBr3*": 2.5}}}, "optB88-vdW": {"outcomes": {"50 to 125 °C": "no growth of Al3Sc, with solid ScN favoured", "150 to 300 °C": "no growth of Al3Sc, with solid AlN favoured", "325 to 575 °C": "no growth of Al3Sc, with solid ScN favoured", "600 to 650 °C": "growth, off the film's composition, with solid ScN favoured; the deposit rises steeply with a longer dose of Al(N(CH3)2)3, to several layers"}, "°C": [100, 150, 200, 250, 300, 350, 400], "Sc in a cycle": [0, 0, 0, 0, 0, 0, 0], "Al in a cycle": [0, 0, 0, 0, 0, 0, 0], "Sc from the precursor alone": [0, 0, 0, 0, 0, 0, 0], "still_changing_in_the_last_cycle": "325 and 475 °C", "at_400_°C_where_the_cycles_give_no_growth": {"left_on_each_nm2": {"N*": 16, "C2*": 1.9, "C*": 1.5, "ScBr3*": 1.2}, "most_limiting_step": "The face is still slowly filling with Br, of which the doses remove less than they bring."}}, "RPBE": {"outcomes": {"50 to 450 °C": "no growth of Al3Sc", "475 to 650 °C": "no growth of Al3Sc; the co-reactant by itself, from the clean face, goes on depositing its own metal"}, "°C": [100, 150, 200, 250, 300, 350, 400], "Sc in a cycle": [0, 0, 0, 0, 0.0069, 0.014, 0.021], "Al in a cycle": [0, 0, 0, 0, 0.021, 0.027, 0.042], "Sc from the precursor alone": [0, 0, 0, 0, 0, 0, 0], "atoms from Al(N(CH3)2)3 alone, in one dose after a long exposure of the clean face": [0, 0, 0, 0, 0.04, 0.064, 0.097], "at_400_°C_where_the_cycles_give_no_growth": {"left_on_each_nm2": {"C*": 0.26, "Al*": 0.12, "N*": 0.091}, "most_limiting_step": "Al(N(CH3)2)3* → Al(N(CH3)2)2* + N(CH3)2*, in the dose and purge of Al(N(CH3)2)3. Its barrier on the bare face is 0.57 eV. Made ten times faster both ways, it raises the growth a few cycles later from 0.021 to 0.18, the most of 18 tried that pile up no residue. Over the last 20 of 200 more cycles the mean growth is 0.11 with that haste, and 0.019 without."}}, "rev-vdW-DF2, if every adsorbate crowds every other": {"50 to 200 °C": "no growth of Al3Sc", "225 to 375 °C": "no growth of Al3Sc, with solid AlN favoured", "400 to 450 °C": "no growth of Al3Sc, with solid ScN favoured", "475 to 500 °C": "no growth of Al3Sc, with solid ScN favoured; the co-reactant by itself, from the clean face, goes on depositing its own metal", "525 °C": "growth, with solid ScN favoured; the co-reactant by itself, from the clean face, goes on depositing its own metal", "550 to 650 °C": "growth, with solid ScN favoured; a dose converts or removes nearly all of the main solid within reach, so the amounts may depend on that assumed depth; the co-reactant by itself, from the clean face, goes on depositing its own metal"}, "rev-vdW-DF2, if a metal atom can join or leave the film with one halogen, as at a kink": {"50 to 125 °C": "no growth of Al3Sc, with solid ScN favoured", "150 to 250 °C": "no growth of Al3Sc, with solid AlN favoured", "275 to 550 °C": "no growth of Al3Sc, with solid ScN favoured", "575 °C": "growth, off the film's composition, with solid ScN favoured; the deposit rises steeply with a longer dose of Al(N(CH3)2)3, to several layers", "625 °C": "the cycles deposit an excess of the co-reactant's metal, off the film's composition, with solid C favoured; a dose converts or removes nearly all of the main solid within reach, so the amounts may depend on that assumed depth; the co-reactant by itself, from the clean face, goes on depositing its own metal", "650 °C": "the cycles deposit an excess of the co-reactant's metal, off the film's composition, with solid ScN favoured; a dose converts or removes nearly all of the main solid within reach, so the amounts may depend on that assumed depth; the co-reactant by itself, from the clean face, goes on depositing its own metal"}}, "one_simulated_cycle": {"about": "Cycle 100 of rev-vdW-DF2's simulation at 575 °C, on each nm². Only the largest amounts are given.", "doses": [{"dose": "ScBr3", "gases_given_off_less_taken_up": {"AlBr(g)": 0.64, "ScBr3(g)": -0.14, "N2(g)": 0.06, "[ScBr3]2(g)": -0.034}, "left_after_its_purge": {"N*": 13, "C*": 2.5, "Sc*": 0.12}, "change_in_solids": {"ScAl(s)": 0.81, "ScAl2(s)": -0.63, "Al3Sc(s)": -0.059}}, {"dose": "Al(N(CH3)2)3", "gases_given_off_less_taken_up": {"H2(g)": 7.9, "Al(N(CH3)2)3(g)": -0.88, "N2(g)": 0.36, "HCN(g)": 0.14, "C2H2(g)": 0.0082}, "left_after_its_purge": {"N*": 15, "C2*": 3.2, "C*": 2.8, "Sc*": 0.057, "Al*": 0.057}, "change_in_solids": {"ScAl2(s)": 0.66, "ScAl(s)": -0.63, "Al3Sc(s)": 0.063}}, {"dose": "H2", "gases_given_off_less_taken_up": {"H2(g)": -2.6, "C2H2(g)": 1.9, "HCN(g)": 1.4, "N2(g)": 0.15, "C2H4(g)": 0.032, "CH3(g)": 0.017, "CH4(g)": 0.012}, "left_after_its_purge": {"N*": 13, "C*": 2.5, "Sc*": 0.057, "Al*": 0.057}, "change_in_solids": {}}]}, "simulated_window_up_to_400_°C": {"rev-vdW-DF2": "none", "r²SCAN+rVV10": "none", "optB88-vdW": "none", "RPBE": "none", "agreement": "No functional has one.", "rev-vdW-DF2, if every adsorbate crowds every other": "none", "rev-vdW-DF2, if a metal atom can join or leave the film with one halogen, as at a kink": "none"}}